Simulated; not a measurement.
{"formula": "SrCaInSn", "space_group": "F-43m", "property": "Mössbauer parameters", "of": {"nucleus": "119Sn"}, "method": {"name": "r²SCAN", "program": "dft", "known_error": "In our tests its isomer shifts missed 27 measured ones by 0.12 mm/s on average, and its splittings were typically a quarter off, and too large for tin(II)."}, "notes": ["The parameters are for atoms at rest. Velocities are for the γ ray of 23.87 keV.", "The isomer shift is against CaSnO₃ or SnO₂, from the density at the nucleus by a straight line that is fitted to the measured shifts of 27 sites. How well it ranks similar crystals hasn't been tested.", "The values leave out spin–orbit coupling."], "values": {"sites": {"Sn": {"isomer_shift_mm_per_s": 2.19, "quadrupole_splitting_mm_per_s": 0}}}, "structure": {"cell": {"a": 7.9}, "sites": [["Sr", "4a", 0, 0, 0], ["Ca", "4b", 0.5, 0.5, 0.5], ["In", "4c", 0.25, 0.25, 0.25], ["Sn", "4d", 0.75, 0.75, 0.75]], "relaxed_in": "r²SCAN", "starting_structure": "a calculated one from the Alexandria database"}, "ground_state": {"method": "r²SCAN", "program": "dft", "energy_above_hull_meV_per_atom": 126, "magnetic_order": "none"}, "notes_on_the_results": {"notes": ["By Löwdin's projections, Sn's valence shell holds 1.43 s and 2.93 p electrons. These counts move charge from anions to cations, so they compare only between sites with like neighbours, and to about 0.03 electron. In a few test crystals an s electron was worth about +3.6 mm/s of shift, and a p electron −0.4."]}, "run_times": {"this_property": ["r²SCAN single point with electric field gradients, 2 runs (4 atoms): 13 s (15×15×15 k-mesh) and 23 s (20×20×20 k-mesh) on 4 vCPUs (Intel Xeon).", "r²SCAN single point (4 atoms, 12×12×12 k-mesh): 9 s on 4 vCPUs (AMD EPYC).", "Together these used 3.0 vCPU-minutes."]}}